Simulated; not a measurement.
{"formula": "RbSbO(OH)4", "space_group": "P-1", "property": "relaxed structure and formation energy", "method": {"name": "r²SCAN", "program": "dft", "known_error": "On oxides and halides in our tests, it missed measured formation enthalpies by 0.07 eV per atom and volumes by 1% on average. Its competing phases and elements may have used any of our builds. Put on one zero, their energies agreed within 0.13 meV per atom in nine of ten, but about one magnetic run in fifty ended in another state."}, "notes": ["The values with spin–orbit coupling rest on a further run, with no atom moved. All the others leave it out.", "The hull is built from a list of measured and predicted phases of these elements, in the same method. Most of those were relaxed by a learned potential and then loosely by DFT, which in a few left the potential's cell as it was.", "The formation energy leaves out zero-point energy, which matters with so much hydrogen.", "A label such as O1 counts that element's sites, in the structure's order.", "The formation energy is relative to bcc Rb, rhombohedral Sb, O₂ molecules and H₂ molecules.", "Our list of phases has no other structure of this formula, so none was compared.", "The gap in r²SCAN is typically 20 to 30% too narrow, by our tests."], "values": {"formation_energy_eV_per_atom": -1.4, "energy_above_hull_meV_per_atom": 0, "cohesive_energy_eV_per_atom": 3.84, "band_gap_eV": 4.25, "gap_is_direct": false, "least_direct_gap_eV": 4.27, "density_g_per_cm3": 3.81, "volume_Å3_per_atom": 11.53, "magnetic_order": "none", "formation_energy_with_spin_orbit_eV_per_atom": -1.397, "band_gap_with_spin_orbit_eV": 4.25, "least_direct_gap_with_spin_orbit_eV": 4.27, "dimensions_of_bonding": 3, "is_polar": false, "nearest_neighbours_Å": {"O–H": 0.97, "Sb–O": 1.97, "Rb–O": 2.94}, "neighbours": {"Rb": "11 O at 2.94 to 3.51 Å [1 more O at 3.69 Å]", "Sb": "6 O at 1.97 to 2.02 Å [SbO₆ octahedron, angles 81 to 94°]", "O1": "1 H at 0.98 Å, 1 Sb at 1.98 Å and 2 Rb at 3.00 and 3.43 Å", "O2 and O4": "1 H at 0.97 to 0.99 Å, 1 Sb at 1.99 to 2.02 Å and 2 Rb at 3.19 to 3.51 Å", "O3": "2 Sb at 1.99 and 2.00 Å (99° apart) and 2 Rb at 2.94 and 3.05 Å", "O5": "1 H at 0.99 Å, 1 Sb at 1.97 Å and 3 Rb (1 at 2.94, 1 at 3.12 and 1 at 3.20 Å)", "H1, H3 and H4": "1 O at 0.98 to 0.99 Å, facing 1 O at 1.72 to 1.74 Å (O–H···O 169 to 173°)", "H2": "1 O at 0.97 Å, facing 1 O at 2.35 Å (O–H···O 151°)"}, "shortest_distances_of_other_pairs_Å": {"Sb–Sb": 3.03, "Rb–Sb": 3.81, "Rb–Rb": 3.98}, "lowest_mixture_of_other_formulas": [{"formula": "Rb2SbO(OH)5", "space_group": "P-1", "share_of_atoms": 0.424, "formation_energy_eV_per_atom": -1.426, "structure_is_by_analogy": true}, {"formula": "H2O", "space_group": "Cmc2_1", "share_of_atoms": 0.318, "formation_energy_eV_per_atom": -1.045, "structure_is_from": "the Materials Project"}, {"formula": "Rb2Sb4O11", "space_group": "C2/m", "share_of_atoms": 0.258, "formation_energy_eV_per_atom": -1.681, "structure_is_from": "the Materials Project"}], "energy_above_that_mixture_meV_per_atom": -30}, "structure": {"cell": {"a": 6.266, "b": 6.4, "c": 7.376, "alpha": 93.31, "beta": 108.87, "gamma": 112.21}, "sites": [["Rb", "2i", 0.1762, 0.0269, 0.2841], ["Sb", "2i", 0.4651, 0.6447, 0.1489], ["O", "2i", 0.2217, 0.5769, 0.2788], ["O", "2i", 0.2431, 0.7418, 0.9459], ["O", "2i", 0.3053, 0.3227, 0.993], ["O", "2i", 0.3211, 0.4416, 0.6258], ["O", "2i", 0.3498, 0.034, 0.7058], ["H", "2i", 0.0759, 0.6171, 0.8761], ["H", "2i", 0.2425, 0.5178, 0.6812], ["H", "2i", 0.278, 0.5309, 0.4045], ["H", "2i", 0.3252, 0.9295, 0.7978]], "relaxed_in": "r²SCAN", "before_relaxation": {"source": "a guess, made by putting other elements into another crystal's structure, and relaxing or resizing it with learned potentials", "space_group": "P-1", "cell": {"a": 6.353, "b": 6.408, "c": 7.433, "alpha": 92.35, "beta": 109.32, "gamma": 112.5}, "sites": [["Rb", "2i", 0.1797, 0.0271, 0.282], ["Sb", "2i", 0.4649, 0.6415, 0.1483], ["O", "2i", 0.218, 0.5734, 0.2718], ["O", "2i", 0.2495, 0.7456, 0.9442], ["O", "2i", 0.3031, 0.3229, 0.9882], ["O", "2i", 0.3365, 0.4608, 0.6295], ["O", "2i", 0.3455, 0.0398, 0.7037], ["H", "2i", 0.0825, 0.6229, 0.8787], ["H", "2i", 0.257, 0.5322, 0.6855], ["H", "2i", 0.2775, 0.5345, 0.4002], ["H", "2i", 0.3232, 0.9347, 0.796]]}}, "notes_on_the_results": {"notes": ["DFT reaches this structure both by itself and after a learned potential has taken the relaxation's first steps. No distortion of lower symmetry was looked for, except any that an order of spins or orbitals brings, so the crystal may be unstable against one.", "Through its 6 O, Sb shares an edge with 1 Sb. That count leaves out Rb.", "No moments survive from a start with parallel spins.", "The band gap is indirect, from a point near k = (0.17, 0.01, −0.14) to Γ. At their nearest, the two edges' k-points lie 0.20 Å⁻¹ apart. The least direct gap lies at Γ. Here k is in the reciprocal axes of the conventional cell."]}, "run_times": {"relaxation_and_ground_state": ["The learned potential PET-MAD, first guess at the structure, which DFT may not use (22 atoms): 19 s on 4 vCPUs (AMD EPYC).", "r²SCAN single point, 3 runs (22 atoms): from 6 s (48 k-points, spin-polarised) to 9 s (180 k-points) on 16 vCPUs, summing to 23 s.", "r²SCAN single point (22 atoms, 36 k-points): 13 s on 4 vCPUs (Intel Xeon).", "r²SCAN relaxation, 2 runs (22 atoms): 5 s (3×3×3 k-mesh, 5 steps) and 11 s (48 k-points, 8 steps) on 16 vCPUs (AMD EPYC).", "r²SCAN single point with band energies, 2 runs (22 atoms, 48 k-points): 6 s (bands at 180 k-points) and 14 s (bands at 44 k-points) on 16 vCPUs.", "r²SCAN+SOC single point with band energies (22 atoms, 36 k-points, bands at 14 k-points): 7 s on 16 vCPUs (AMD EPYC).", "Together these used 20 vCPU-minutes."]}}